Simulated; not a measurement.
{"formula": "HfPN3", "space_group": "C2/c", "property": "relaxed structure and formation energy", "method": {"name": "r²SCAN", "program": "dft", "known_error": "On compounds other than oxides and halides in our tests, it missed measured formation enthalpies by 0.06 eV per atom and volumes by 1.6% on average. Its competing phases and elements may have used any of our builds. Put on one zero, their energies agreed within 0.13 meV per atom in nine of ten, but about one magnetic run in fifty ended in another state."}, "notes": ["DFT took every step of the relaxation. No distortion of lower symmetry was looked for, except any that an order of spins or orbitals brings, so the crystal may be unstable against one.", "The values with spin–orbit coupling rest on a further run, with no atom moved. All the others leave it out.", "The hull is built from a list of measured and predicted phases of these elements, in the same method. Most of those were relaxed by a learned potential and then loosely by DFT, which in a few left the potential's cell as it was.", "In our tests the cohesive energies of 22 transition metals missed by 0.4 eV per atom on average, and a compound carries its elements' errors in proportion.", "A label such as Hf1 counts that element's sites, in the structure's order.", "The formation energy is relative to hcp Hf, black P (measured enthalpies usually start from red P or else from white P, which lies higher) and N₂ molecules.", "Our list of phases has no other structure of this formula, so none was compared.", "The gap in r²SCAN is typically 20 to 30% too narrow, by our tests."], "caution": "Some of these results are doubtful; see the notes after them.", "structure": {"cell": {"a": 9.774, "b": 8.764, "c": 5.234, "beta": 105.22}, "sites": [["Hf", "4e", 0, 0.1021, 0.25], ["Hf", "4e", 0, 0.6748, 0.25], ["P", "8f", 0.2095, 0.4068, 0.2553], ["N", "8f", 0.1202, 0.1048, 0.6546], ["N", "8f", 0.1282, 0.2561, 0.1327], ["N", "8f", 0.1428, 0.4677, 0.5044]], "relaxed_in": "r²SCAN", "before_relaxation": {"source": "a guess, made by putting other elements into another crystal's structure, and relaxing or resizing it with learned potentials", "space_group": "C2/c", "cell": {"a": 9.79, "b": 8.72, "c": 5.309, "beta": 106.25}, "sites": [["Hf", "4e", 0, 0.0995, 0.25], ["Hf", "4e", 0, 0.6825, 0.25], ["P", "8f", 0.2088, 0.4071, 0.2463], ["N", "8f", 0.1196, 0.1067, 0.6559], ["N", "8f", 0.1282, 0.2529, 0.1377], ["N", "8f", 0.1425, 0.4773, 0.4828]]}}, "values": {"formation_energy_eV_per_atom": -1.233, "energy_above_hull_meV_per_atom": 0, "cohesive_energy_eV_per_atom": 6.06, "band_gap_eV": 2.74, "gap_is_direct": false, "least_direct_gap_eV": 3.18, "density_g_per_cm3": 7.72, "volume_Å3_per_atom": 10.82, "magnetic_order": "none", "formation_energy_with_spin_orbit_eV_per_atom": -1.231, "band_gap_with_spin_orbit_eV": 2.74, "least_direct_gap_with_spin_orbit_eV": 3.18, "dimensions_of_bonding": 3, "is_polar": false, "nearest_neighbours_Å": {"P–N": 1.59, "Hf–N": 2.04}, "neighbours": {"Hf1": "6 N (2 at 2.04, 2 at 2.14 and 2 at 2.29 Å) [HfN₆ octahedron, uneven bonds, angles 75 to 97°]", "Hf2": "8 N at 2.15 to 2.47 Å", "P": "4 N at 1.59 to 1.71 Å", "N1": "1 P at 1.61 Å and 3 Hf (1 at 2.14, 1 at 2.29 and 1 at 2.38 Å)", "N2": "1 P at 1.59 Å and 2 Hf at 2.04 and 2.15 Å", "N3": "2 P at 1.69 and 1.71 Å (131° apart) and 2 Hf at 2.46 and 2.47 Å"}, "shortest_distances_of_other_pairs_Å": {"Hf–Hf": 3.17}, "lowest_mixture_of_other_formulas": [{"formula": "P3N5", "space_group": "C2/c", "share_of_atoms": 0.533, "formation_energy_eV_per_atom": -0.421, "structure_is_from": "the Materials Project"}, {"formula": "Hf3N4", "space_group": "Pnma", "share_of_atoms": 0.467, "formation_energy_eV_per_atom": -1.873, "structure_is_from": "the Materials Project"}], "energy_above_that_mixture_meV_per_atom": -134, "lower_form_from_a_second_start": {"space_group": "C2/c", "cell": {"a": 10.198, "b": 8.81, "c": 5.489, "beta": 110.81}, "sites": [["Hf", "4e", 0, 0.1063, 0.25], ["Hf", "4e", 0, 0.7071, 0.25], ["P", "8f", 0.2112, 0.4136, 0.212], ["N", "8f", 0.1188, 0.1021, 0.6637], ["N", "8f", 0.1233, 0.2586, 0.1589], ["N", "8f", 0.156, 0.5242, 0.4032]]}}, "notes_on_the_results": {"notes": ["Through its 6 N, Hf1 shares edges with 5 Hf, and corners with 6 P. Through its 8 N, Hf2 shares edges with 5 Hf and 4 P, and corners with 4 P. Through its 4 N, P shares edges with 2 Hf, and corners with 5 Hf and 2 P (P–N–P 131°).", "Started from a learned potential's guess instead, DFT relaxes the crystal into another form, with space group C2/c and 11.52 Å³ per atom, which is 8 meV per atom lower, and which the energy above the hull doesn't count.", "Neighbours in that form: Hf1 has 6 N (2 at 2.02, 2 at 2.16 and 2 at 2.34 Å) [HfN₆ octahedron, uneven bonds, angles 77 to 97°]. Hf2 has 6 N (2 at 2.17, 2 at 2.21 and 2 at 2.22 Å). P has 4 N at 1.60 to 1.68 Å. N1 has 1 P at 1.63 Å and 3 Hf (1 at 2.16, 1 at 2.22 and 1 at 2.34 Å). N2 has 1 P at 1.60 Å and 2 Hf at 2.02 and 2.17 Å. N3 has 2 P at 1.67 and 1.68 Å (139° apart) and 1 Hf at 2.21 Å. The shortest Hf–Hf distance is 3.20 Å.", "The other values and the later notes are of the crystal, and not of that form.", "No moments survive from a start with parallel spins.", "The band gap is indirect, from the zone-boundary point k = (1, 0, 0) to a point near k = (0.16, 0, −0.41). The least direct gap lies at a point near k = (0.11, 0, −0.42). Here k is in the reciprocal axes of the conventional cell."]}, "run_times": {"relaxation_and_ground_state": ["The learned potential PET-MAD, first guess at the structure, which DFT may not use (20 atoms): 16 s on 4 vCPUs (AMD EPYC).", "r²SCAN single point, 3 runs (20 atoms): from 11 s (30 k-points) to 24 s (45 k-points, spin-polarised) on 4 vCPUs (AMD EPYC), summing to 51 s.", "r²SCAN single point, 2 runs (20 atoms): 9 s (175 k-points) and 13 s (180 k-points) on 16 vCPUs (AMD EPYC).", "r²SCAN relaxation, 3 runs (20 atoms): from 7 s (30 k-points, 7 steps) to 8 s (45 k-points, 7 steps) on 16 vCPUs (AMD EPYC), summing to 22 s.", "r²SCAN single point with band energies (20 atoms, 48 k-points, bands at 89 k-points): 14 s on 16 vCPUs (AMD EPYC).", "r²SCAN single point with band energies, 2 runs (20 atoms, 48 k-points): 11 s (bands at 15 k-points) and 16 s (bands at 17 k-points) on 4 vCPUs (AMD EPYC).", "r²SCAN+SOC single point with band energies (20 atoms, 30 k-points, bands at 13 k-points): 15 s on 16 vCPUs (AMD EPYC).", "Together these used 26 vCPU-minutes."]}}